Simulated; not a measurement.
{"material": "amorphous Ga₅₃Sn₃₆Zn₁₁ oxide", "family": "amorphous oxide semiconductors", "design": {"base": "Ga", "second": "Sn", "second_percent": 36, "third": "Zn", "third_percent": 11, "fourth": null, "fourth_percent": 0}, "nominal_atomic_percent": {"Ga": 20.19, "O": 61.9, "Sn": 13.71, "Zn": 4.19}, "method": "One cell of this glass, which learned potentials quenched from the melt and DFT then relaxed. One cell's values scatter about the glass's. Springs kept the hot anions from pairing. So fast a quench leaves more disorder than a real glass has, and the composition may really crystallise or unmix. VASP then calculated the cells in r²SCAN+rVV10 at one k-point, without spin. A cell counts as relaxed if no force is over 0.15 eV/Å. A learned potential proposes how the ions follow a strain or a field, and directions in which it slides are pinned. That can leave one cell's modulus a fifth too high. The moduli are Voigt's averages, an upper bound. Neighbours are counted within 1.32 times the cation's usual distance to its three nearest anions, and their means are over the cations. The mean bond length averages each kind of bond's median. The formation energy is from the elements' crystals and molecules, whose runs had their own cutoff and k-meshes, with no correction. The electrons' responses are plain r²SCAN's. ε∞ is from our DFT code, by perturbation theory on a 3×3×3 mesh, with the cells as VASP had relaxed them. The ions' part of κ is VASP's, with Born charges from a finite field at one k-point. The spectrum is VASP's, of independent electrons on a 3×3×3 mesh, with the empty bands raised by HSE06's shift. Tauc's line is fitted where α is 30,000 to 200,000 per cm, and no gap is given where it ends well below the cells' lowest transitions. The index is at 633 nm, from our DFT code's ε∞, with that spectrum's dispersion.", "check_against_measurements": {"summary": "Against measurements on dense films and bulk glasses of oxides and oxynitrides, this method's mean error, and its root-mean-square error in a change, were: density 1% low and 5% (45 cases); Young's modulus 18% low and 21% (29 cases); index 1% high and 3% (34 cases); dielectric constant κ 3% low and 37% (76 cases); Tauc gap 13% low and 23% (31 cases, and 1 with no value). Over amorphous materials of all sorts, they were 1% high and 2% for 50 bond lengths, and 1% high and 13% for 53 coordination numbers. No formation energy or thermal conductivity was compared. Those cases had ε∞ from VASP's finite field at one k-point, so the index and κ with our DFT code's ε∞ haven't been compared with measurements.", "properties": {"density": {"bar": "met", "least_change_taken_as_resolved": "12%"}, "Young's modulus": {"bar": "missed, with an error in a change of 21% (23% among films), against a bar of 11% and 64% for predicting no change", "least_change_taken_as_resolved": "26%"}, "refractive index": {"bar": "missed, with an error in a change of 4.1% among films, against a bar of 3.5% and 19% for predicting no change", "least_change_taken_as_resolved": "7%"}, "dielectric constant κ": {"bar": "missed, with an error in a change of 37% (45% among films), against a bar of 15% and 90% for predicting no change", "least_change_taken_as_resolved": "57%"}, "mean bond length": {"bar": "missed, with an error in a change of 2.7% among films, against a bar of 2% and 22% for predicting no change", "least_change_taken_as_resolved": "4%"}, "mean coordination number": {"bar": "missed, with an error in a change of 13% (15% among films), against a bar of 10% and 69% for predicting no change", "least_change_taken_as_resolved": "17%"}}}, "atoms_in_the_cell": {"Ga": 20, "O": 62, "Sn": 14, "Zn": 4}, "density_g_per_cm3": 5.854, "mean_coordination": 5.053, "mean_bond_length_angstrom": 1.978, "formation_energy_ev_per_atom": -1.849, "static_dielectric_constant": 14.503, "refractive_index": 2.031, "electronic_dielectric_constant": 3.963, "hse06_gap_between_levels_at_gamma_ev": 2.855, "failures": ["It gave no elastic constants. They came out unstable, which this method's noise can cause."], "structure_from_the_learned_potential": {"cubic_cell_side_angstrom": 10.714, "positions_angstrom": {"Ga": [[1.162, 1.81, 3.087], [7.873, 6.534, 7.971], [0.761, 9.137, 3.228], [6.883, 2.918, 1.335], [6.774, 10.422, 1.579], [1.982, 0.239, 9.563], [3.373, 10.619, 1.958], [6.255, 8.219, 5.923], [2.252, 3.041, 0.53], [3.345, 1.957, 6.649], [3.49, 4.723, 4.897], [4.644, 4.552, 0.148], [4.575, 2.007, 9.208], [1.71, 8.252, 7.636], [9.104, 4.823, 2.956], [1.384, 6.834, 5.137], [6.589, 0.593, 6.292], [6.121, 9.572, 9.097], [9.748, 9.459, 8.733], [9.514, 8.697, 5.983]], "O": [[2.182, 7.069, 3.374], [6.657, 3.309, 10.178], [3.733, 5.372, 6.594], [4.995, 8.076, 9.501], [3.109, 1.257, 8.463], [5.895, 3.138, 2.838], [2.149, 6.854, 8.782], [0.21, 9.234, 7.228], [6.286, 9.657, 7.139], [3.0, 1.512, 2.762], [4.141, 2.715, 0.116], [10.691, 8.822, 10.092], [8.214, 7.203, 1.093], [7.909, 8.321, 5.042], [1.957, 3.299, 6.987], [8.185, 10.34, 9.009], [1.377, 1.472, 0.095], [3.721, 2.934, 4.955], [2.714, 9.461, 3.281], [4.831, 2.89, 7.585], [6.123, 7.937, 2.53], [6.661, 9.264, 0.196], [7.512, 1.249, 0.875], [4.866, 0.713, 5.528], [0.778, 5.728, 6.623], [4.118, 7.43, 1.16], [1.059, 3.351, 2.054], [2.942, 9.981, 0.363], [4.339, 5.06, 9.09], [0.189, 0.221, 3.119], [1.565, 3.941, 9.666], [3.119, 4.641, 1.235], [0.293, 0.687, 8.514], [9.939, 2.713, 6.872], [1.683, 4.903, 4.347], [2.263, 0.464, 6.062], [2.493, 8.008, 6.027], [7.1, 6.227, 9.617], [10.417, 5.788, 2.17], [8.419, 3.944, 1.481], [0.042, 8.079, 4.716], [5.183, 0.224, 2.427], [0.641, 2.127, 4.822], [7.347, 1.821, 7.459], [8.862, 7.983, 7.635], [4.513, 5.744, 3.803], [5.804, 0.673, 9.413], [7.756, 4.628, 7.738], [6.298, 6.705, 6.951], [5.959, 5.334, 1.104], [6.365, 4.134, 5.535], [7.483, 1.525, 4.857], [9.822, 5.822, 9.862], [7.872, 6.009, 3.584], [9.466, 10.585, 5.72], [10.115, 8.415, 2.24], [4.835, 8.589, 4.845], [9.163, 2.838, 9.685], [9.379, 4.058, 4.649], [7.94, 9.972, 2.88], [2.551, 9.356, 8.792], [1.523, 7.014, 0.716]], "Sn": [[3.008, 8.043, 10.309], [7.694, 1.501, 9.478], [0.445, 3.911, 5.719], [4.842, 1.755, 3.787], [5.562, 4.797, 7.345], [8.069, 3.175, 6.086], [4.186, 7.656, 3.184], [10.206, 7.274, 0.515], [6.183, 7.286, 0.492], [8.154, 7.952, 3.005], [8.302, 4.628, 10.186], [1.64, 5.487, 2.183], [0.327, 0.814, 6.492], [2.386, 4.974, 8.162]], "Zn": [[9.007, 0.45, 3.909], [6.257, 4.99, 3.648], [0.28, 2.502, 9.352], [3.318, 9.72, 5.376]]}}, "structure_relaxed_by_dft": {"cubic_cell_side_angstrom": 10.692, "positions_angstrom": {"Ga": [[1.18, 1.788, 3.098], [7.905, 6.527, 8.014], [0.811, 9.057, 3.21], [6.882, 2.861, 1.322], [6.778, 10.382, 1.571], [1.986, 0.222, 9.554], [3.402, 10.639, 1.932], [6.244, 8.172, 5.913], [2.258, 3.009, 0.587], [3.339, 1.955, 6.644], [3.51, 4.726, 4.903], [4.638, 4.522, 0.184], [4.575, 2.013, 9.203], [1.719, 8.226, 7.593], [9.08, 4.803, 2.936], [1.358, 6.807, 5.126], [6.592, 0.569, 6.278], [6.09, 9.536, 9.059], [9.779, 9.492, 8.712], [9.479, 8.684, 5.979]], "O": [[2.11, 7.115, 3.332], [6.613, 3.291, 10.154], [3.718, 5.372, 6.61], [4.968, 8.038, 9.466], [3.095, 1.267, 8.463], [5.876, 3.145, 2.803], [2.134, 6.83, 8.751], [0.233, 9.237, 7.175], [6.274, 9.619, 7.124], [3.026, 1.541, 2.762], [4.14, 2.676, 0.16], [0.027, 8.808, 10.063], [8.197, 7.194, 1.071], [7.89, 8.295, 5.029], [1.933, 3.297, 6.99], [8.182, 10.312, 8.985], [1.377, 1.433, 0.143], [3.709, 2.93, 4.944], [2.77, 9.463, 3.265], [4.813, 2.907, 7.586], [6.113, 7.922, 2.528], [6.637, 9.234, 0.179], [7.539, 1.216, 0.852], [4.84, 0.71, 5.553], [0.735, 5.72, 6.623], [4.105, 7.405, 1.154], [1.028, 3.34, 2.071], [2.958, 9.944, 0.358], [4.32, 5.043, 9.11], [0.231, 0.18, 3.159], [1.568, 3.919, 9.695], [3.139, 4.607, 1.31], [0.278, 0.674, 8.512], [9.886, 2.708, 6.85], [1.681, 4.917, 4.349], [2.243, 0.468, 6.061], [2.501, 7.982, 5.979], [7.022, 6.176, 9.621], [10.383, 5.754, 2.107], [8.383, 3.947, 1.449], [0.006, 8.044, 4.698], [5.207, 0.244, 2.435], [0.643, 2.134, 4.824], [7.328, 1.819, 7.433], [8.856, 7.996, 7.647], [4.471, 5.804, 3.809], [5.789, 0.66, 9.388], [7.767, 4.612, 7.762], [6.306, 6.7, 6.994], [5.934, 5.332, 1.176], [6.326, 4.155, 5.532], [7.409, 1.527, 4.805], [9.736, 5.865, 9.744], [7.849, 5.997, 3.567], [9.391, 10.59, 5.741], [10.118, 8.387, 2.206], [4.836, 8.594, 4.841], [9.147, 2.818, 9.663], [9.35, 4.045, 4.63], [7.955, 9.942, 2.869], [2.566, 9.332, 8.748], [1.524, 6.949, 0.674]], "Sn": [[3.001, 8.009, 10.268], [7.681, 1.481, 9.439], [0.424, 3.913, 5.722], [4.89, 1.765, 3.82], [5.56, 4.811, 7.347], [8.015, 3.191, 6.056], [4.147, 7.705, 3.173], [10.189, 7.254, 0.484], [6.163, 7.274, 0.491], [8.162, 7.931, 2.995], [8.278, 4.596, 10.126], [1.63, 5.475, 2.185], [0.31, 0.824, 6.479], [2.384, 4.944, 8.176]], "Zn": [[9.005, 0.438, 3.902], [6.171, 5.096, 3.306], [0.287, 2.473, 9.393], [3.342, 9.729, 5.402]]}}, "run_times": ["r²SCAN response to a field in our DFT code, 4 runs (97 to 100 atoms): 27 to 31 s each on one H100."]}